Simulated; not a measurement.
{"formula": "Rb2(NH3)2C2", "space_group": "C2/m", "property": "effective masses", "method": {"name": "r²SCAN without spin–orbit coupling or phonons, as the bare bands' conductivity masses, averaged over each edge's carriers at 300 K", "program": "The DFT code and BoltzTraP2 26.3.1", "known_error": "We have no test on bands as narrow as its holes', whose masses depend strongly on the functional, and whose real carriers often hop as small polarons, while in our tests the electrons' masses of 12 semiconductors were 8% off HSE06's."}, "notes": ["A carrier's mass is the harmonic mean over directions.", "The distance to the next band is the least at one k-point, among the states within 0.1 eV of the edge.", "Values are capped at 50 mₑ. A heavier mass is only rough, and the interpolation's noise can make it far too light.", "Coordinates of k are in the reciprocal axes of the conventional cell.", "The remaining notes are on the crystal's structure and ground state.", "The gap in r²SCAN is typically 20 to 30% too narrow, by our tests."], "values": {"electron_mass_mₑ": 1.0, "electron_masses_by_direction_mₑ": {"at 8° from [10−1]": 0.82, "along b": 0.96, "at 12° from [101]": 1.6}, "electron_density_of_states_mass_mₑ": 1.7, "effective_density_of_conduction_states_at_300_K_per_cm3": 5.7e+19, "conduction_bottom_at": "zone-boundary point k = (0.5, 0.5, −0.5)", "distance_to_the_next_conduction_band_eV": 0.26, "hole_mass_mₑ": 14, "hole_masses_by_direction_mₑ": {"along b": 5.2, "at 10° from c": "over 50", "at 10° from the normal to the bc plane": "over 50"}, "hole_density_of_states_mass_mₑ": 16, "effective_density_of_valence_states_at_300_K_per_cm3": 1.6e+21, "valence_top_at": "zone-boundary point k = (0.5, 0.5, 0)", "distance_to_the_next_valence_band_eV": 0.06}, "structure": {"cell": {"a": 10.759, "b": 4.92, "c": 11.516, "beta": 99.59}, "sites": [["Rb", "4i", 0.0801, 0, 0.3386], ["Rb", "4i", 0.3107, 0, 0.8998], ["C", "4i", 0.0076, 0, 0.947], ["C", "4i", 0.4507, 0, 0.4621], ["N", "4i", 0.2351, 0, 0.6258], ["N", "4i", 0.3749, 0, 0.1761], ["H", "4i", 0.2993, 0, 0.5688], ["H", "4i", 0.3919, 0, 0.2666], ["H", "8j", 0.0808, 0.3329, 0.8521], ["H", "8j", 0.1786, 0.1674, 0.6033]], "relaxed_in": "r²SCAN", "starting_structure": "a calculated one from the Materials Cloud three-dimensional crystals database, as copied in the data set Massive Atomic Diversity"}, "ground_state": {"method": "r²SCAN", "program": "dft", "energy_above_hull_meV_per_atom": 188, "magnetic_order": "none"}, "notes_on_the_results": {"notes": ["The valence band comes within 0.02 eV of its top at the zone-boundary point k = (0.5, 0.5, −0.5) too.", "Holes, whose edge lies at the zone-boundary point k = (0.5, 0.5, 0): 5.24 mₑ along b, 64 at 10° from c and 140 at 10° from the normal to the bc plane, with a harmonic mean of 14.0. Their band comes within 0.02 eV of that edge at the zone-boundary point k = (0.5, 0.5, −0.5), where the gap counts as direct. Their density-of-states mass, with all bands and valleys, is 16.0 mₑ. At the edge's own wavevector, the next band lies 0.06 eV lower. Among the states within 0.1 eV of the edge, that vertical distance is no smaller."]}, "run_times": {"this_property": ["r²SCAN single point with band energies, 5 runs (24 atoms, 36 k-points): from 6 s (bands at 53 k-points) to 13 s (bands at 320 k-points) on 16 vCPUs (AMD EPYC), summing to 47 s.", "BoltzTraP2, band interpolation and Boltzmann transport (24 atoms, 4 bands, 579 irreducible k-points): 7 s on 4 vCPUs (AMD EPYC).", "Together these used 13 vCPU-minutes."]}}